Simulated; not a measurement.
{"material": "amorphous SiO₂/largely crystalline HfO₂ with an oxide layer of 75% Pa and 25% In", "family": "dipole layers between amorphous silica and largely crystalline hafnia", "design": {"dopant": "In", "codopant": "Pa", "share": 75}, "added_cations_1e14_per_cm2": {"In": 1.81, "Pa": 5.44}, "method": "Learned potentials made this structure. NEP89 quenched the two films, and PET-MAD relaxed them, and then, with every mass set to 25 u, melted the middle of the stack at 5000 K, held it at 3200 K for 4.5 ps, cooled it to 1400 K in 9 ps and then to 100 K, and relaxed it. r²SCAN at 500 eV (PAW, Γ point, dipole correction) then relaxed it for up to 12 steps, towards 0.12 eV/Å. Atoms tagged 0 stayed where the potentials put them, and those tagged 2 moved as one body. The undoped stacks' and crystalline oxides' values were calculated beforehand in the DFT code, with the same PAW files. A threshold shift is the vacuum step of a blank, which is the same stack with a layer of HfO₂, less this stack's.", "check_against_measurements": "This method missed its check: for six elements, differences between mean shifts were 0.32 V off, where 0.25 was allowed and predicting no change gives 0.44. That supports a large change's direction, and not its size. The other quantities are unchecked. No measured shift was compared for In. No measured shift was compared for Pa.", "limits": "There is no silicon channel, gate metal or fixed charge, and the layer was put at the interface by hand. The potentials have no explicit long-range electrostatics. PET-MAD's energies favour large dipoles more than r²SCAN's do, so it probably exaggerates differences between layers. The slab's free faces can set its gap. The melt's height is fixed by an assumed volume for each oxide, which the added thickness mostly repeats.", "note": "This is one small glass. Its step scatters from glass to glass by 0.6 to 1.2 V, depending on the layer, so only the mean of many is a prediction. A state's shares are as the DFT code divides it among the atoms, and another division would give other shares.", "zero_of_the_shifts": "The blank only adds HfO₂ to HfO₂, which should shift nothing, yet its vacuum step lies 0.26 ± 0.05 V from that of the stack with no layer, for an unknown cause. So the zero of these shifts is unsure by about that much, and those from the blank were mostly more negative than the measured ones. This layer's mean shift is negative from the blank and positive from the stack with no layer, so the calculation doesn't show which way it moves a threshold.", "threshold_shift_of_all_cells_V": {"mean": -0.176, "standard_error": 0.06, "cells": 127, "mean_from_the_stack_with_no_layer": 0.085}, "r2SCAN": {"vacuum_step_hafnia_less_silica_eV": -0.781, "slab_gap_eV": 2.424, "highest_filled_state_shares": {"O": 0.96, "Si": 0.0, "Hf": 0.04, "In": 0.0, "Pa": 0.0}, "lowest_empty_state_shares": {"O": 0.12, "Si": 0.0, "Hf": 0.01, "In": 0.0, "Pa": 0.87}, "threshold_shift_V": -0.739, "largest_force_left_eV_per_angstrom": 0.067, "dopants": {"In": {"effective_coordination_number": 4.95, "oxygen_bond_angstrom": 2.144, "share_of_its_oxygens_on_Si": 0.5, "share_of_its_oxygens_on_Hf": 0.3}, "Pa": {"effective_coordination_number": 5.28, "oxygen_bond_angstrom": 2.186, "share_of_its_oxygens_on_Si": 0.23, "share_of_its_oxygens_on_Hf": 0.77}}, "Si_O_Si_bridges": 41, "oxygens_on_one_Si": 14, "O_O_bonds": 0}, "structure_from_the_learned_potentials": {"cell_angstrom": [10.5, 10.5, 30.0], "elements": "O Si O Si O O O Si O O Si Si O O Si Si O Si O Si O O O O O O Si O O Si Si O Si O O O O O O O O O Si O Si Si Si Si O O O O O O O O Si Si O O O O Si Si O O Si O O O O Si O O Hf O Hf O O O O O O O Hf Hf O Hf O O O O O O O O O O O Hf O Hf O O O Hf Hf O Hf O Hf O O O O Hf O O O O O Hf Hf Hf O Hf O Hf O O O O O Hf Hf O Hf Hf Hf O Hf O Hf O O O In O Pa Pa O O O O O Pa O O O O O Pa O Pa O Pa O O In O", "tags": "10011010111001110001011000111001110010000001100101111000100010110011111012112111111111122212211122222221211122212221212122211111222121122221112211111111111111111111111111", "positions_angstrom": [[6.392, 1.283, 12.677], [8.084, 5.656, 6.863], [2.458, 1.23, 8.059], [2.387, 0.692, 11.878], [3.889, 7.052, 12.724], [4.621, 7.228, 5.768], [2.323, 3.353, 10.041], [8.967, 0.831, 7.447], [2.797, 4.816, 12.111], [6.036, 8.234, 10.851], [2.102, 3.436, 11.621], [7.81, 8.662, 7.064], [7.625, 8.585, 8.697], [8.47, 6.512, 11.012], [3.146, 6.31, 11.499], [6.686, 9.276, 9.849], [8.011, 5.58, 8.491], [2.859, 3.557, 6.03], [8.404, 7.239, 6.536], [8.686, 6.13, 12.572], [5.014, 1.647, 7.506], [6.878, 9.555, 14.034], [1.316, 0.492, 13.094], [6.356, 9.006, 6.432], [0.539, 3.223, 8.227], [4.599, 8.04, 8.231], [7.183, 1.347, 11.272], [9.412, 4.26, 10.233], [7.465, 6.653, 13.51], [5.016, 5.669, 6.182], [3.93, 6.607, 8.657], [7.557, 10.364, 10.73], [1.241, 7.381, 9.484], [4.117, 6.174, 10.207], [9.648, 1.973, 6.498], [4.716, 5.544, 7.76], [1.478, 0.736, 10.497], [10.43, 6.488, 9.215], [6.643, 5.344, 6.098], [5.637, 10.237, 9.021], [2.336, 6.854, 8.415], [2.965, 3.714, 7.641], [6.07, 1.26, 8.652], [8.614, 2.115, 11.516], [6.201, 0.556, 14.126], [10.417, 3.417, 6.709], [4.815, 8.59, 6.702], [3.21, 7.566, 17.133], [9.85, 0.458, 8.742], [10.163, 9.747, 11.488], [4.875, 3.75, 16.853], [0.521, 3.311, 12.042], [1.8, 7.059, 10.983], [3.967, 4.629, 5.435], [7.546, 1.38, 8.005], [0.984, 8.976, 9.307], [0.183, 9.798, 13.075], [3.644, 0.997, 6.917], [3.87, 9.921, 6.487], [9.304, 4.615, 6.478], [2.966, 2.177, 12.157], [1.226, 3.705, 5.726], [9.073, 5.748, 9.692], [9.453, 3.482, 11.638], [8.76, 9.914, 6.659], [3.258, 1.998, 5.67], [0.254, 10.26, 9.979], [1.122, 8.514, 13.595], [6.235, 2.035, 10.105], [8.652, 4.453, 12.73], [3.416, 9.981, 12.127], [2.073, 2.758, 8.594], [3.126, 2.967, 18.817], [3.003, 9.179, 22.743], [6.448, 4.56, 18.069], [7.759, 5.407, 19.505], [1.251, 8.065, 23.029], [1.301, 2.02, 16.92], [4.815, 0.761, 17.788], [1.278, 2.324, 20.897], [2.422, 7.394, 18.551], [6.608, 2.611, 18.665], [4.754, 2.827, 20.942], [10.041, 3.515, 19.011], [3.122, 1.634, 20.361], [2.93, 4.975, 18.67], [4.929, 8.094, 20.709], [10.002, 0.152, 24.132], [8.25, 4.25, 24.558], [4.749, 4.249, 24.565], [2.708, 10.288, 19.394], [8.253, 1.444, 24.507], [1.253, 9.504, 24.555], [5.067, 5.473, 19.31], [5.848, 4.55, 14.339], [8.89, 1.053, 18.617], [10.001, 9.18, 22.742], [8.25, 9.502, 24.558], [4.751, 6.692, 24.508], [3.003, 5.399, 24.134], [9.998, 1.402, 22.547], [3.003, 0.149, 24.134], [1.248, 6.693, 24.5], [1.492, 5.246, 20.1], [1.247, 1.445, 24.504], [9.93, 1.831, 20.217], [10.426, 3.566, 17.069], [9.987, 7.459, 18.774], [6.501, 0.15, 24.134], [3.004, 3.93, 22.743], [8.25, 2.814, 23.032], [8.211, 2.5, 20.965], [6.497, 3.93, 22.744], [3.003, 1.403, 22.552], [4.752, 9.5, 24.561], [0.376, 6.709, 14.979], [6.496, 6.653, 22.552], [10.081, 6.571, 13.183], [6.499, 9.181, 22.742], [7.672, 9.93, 16.951], [10.001, 6.652, 22.547], [8.25, 8.065, 23.031], [6.5, 5.398, 24.136], [1.265, 8.944, 19.266], [10.246, 10.193, 20.156], [7.656, 1.639, 17.081], [9.876, 5.008, 15.539], [4.967, 9.463, 19.217], [1.254, 4.251, 24.557], [3.002, 6.653, 22.55], [4.755, 1.443, 24.51], [6.803, 6.049, 16.535], [8.252, 6.691, 24.502], [0.312, 0.374, 16.097], [6.432, 6.743, 20.324], [10.002, 3.928, 22.742], [4.751, 8.062, 23.033], [1.253, 2.814, 23.03], [10.002, 5.399, 24.131], [8.263, 7.78, 20.847], [6.356, 1.694, 20.459], [9.829, 10.157, 14.382], [4.75, 2.812, 23.034], [6.5, 1.404, 22.55], [9.446, 1.851, 16.136], [9.07, 7.648, 15.755], [7.799, 4.752, 15.066], [3.176, 3.0, 14.966], [7.093, 8.092, 15.939], [3.974, 5.015, 14.883], [2.298, 0.047, 15.635], [6.871, 10.327, 19.727], [6.671, 1.52, 15.324], [4.346, 8.688, 17.344], [5.038, 7.844, 14.814], [3.163, 9.196, 14.231], [7.984, 3.695, 16.867], [4.741, 0.396, 20.62], [2.144, 7.878, 15.92], [6.691, 8.016, 18.658], [3.812, 6.072, 16.922], [8.596, 9.288, 19.031], [1.496, 4.779, 17.338], [3.666, 1.865, 16.587], [4.622, 0.311, 14.516], [10.159, 6.065, 20.296], [2.051, 5.612, 14.633], [0.981, 7.82, 20.892], [5.9, 7.912, 12.806], [0.211, 9.624, 17.592]]}, "structure_after_r2SCAN": {"cell_angstrom": [10.5, 10.5, 30.0], "elements": "O Si O Si O O O Si O O Si Si O O Si Si O Si O Si O O O O O O Si O O Si Si O Si O O O O O O O O O Si O Si Si Si Si O O O O O O O O Si Si O O O O Si Si O O Si O O O O Si O O Hf O Hf O O O O O O O Hf Hf O Hf O O O O O O O O O O O Hf O Hf O O O Hf Hf O Hf O Hf O O O O Hf O O O O O Hf Hf Hf O Hf O Hf O O O O O Hf Hf O Hf Hf Hf O Hf O Hf O O O In O Pa Pa O O O O O Pa O O O O O Pa O Pa O Pa O O In O", "tags": "10011010111001110001011000111001110010000001100101111000100010110011111012112111111111122212211122222221211122212221212122211111222121122221112211111111111111111111111111", "positions_angstrom": [[6.087, 1.351, 12.536], [8.084, 5.656, 6.863], [2.458, 1.23, 8.059], [2.363, 0.662, 11.848], [3.832, 6.923, 12.694], [4.621, 7.228, 5.768], [2.257, 3.346, 10.054], [8.967, 0.831, 7.447], [2.678, 4.786, 12.12], [5.993, 8.238, 10.803], [2.0, 3.395, 11.635], [7.81, 8.662, 7.064], [7.625, 8.585, 8.697], [8.385, 6.591, 10.913], [3.082, 6.236, 11.456], [6.685, 9.29, 9.848], [8.011, 5.58, 8.491], [2.859, 3.557, 6.03], [8.404, 7.239, 6.536], [8.479, 6.27, 12.487], [5.014, 1.647, 7.506], [6.452, 9.705, 13.986], [1.247, 0.51, 13.037], [6.356, 9.006, 6.432], [0.539, 3.223, 8.227], [4.599, 8.04, 8.231], [7.069, 1.406, 11.258], [9.391, 4.289, 10.247], [7.187, 6.75, 13.357], [5.016, 5.669, 6.182], [3.93, 6.607, 8.657], [7.49, 10.414, 10.757], [1.233, 7.384, 9.471], [4.083, 6.109, 10.191], [9.648, 1.973, 6.498], [4.716, 5.544, 7.76], [1.494, 0.709, 10.459], [10.43, 6.488, 9.215], [6.643, 5.344, 6.098], [5.637, 10.237, 9.021], [2.336, 6.854, 8.415], [2.965, 3.714, 7.641], [6.07, 1.26, 8.652], [8.459, 2.201, 11.604], [5.835, 0.737, 14.014], [10.417, 3.417, 6.709], [4.815, 8.59, 6.702], [2.727, 7.798, 17.099], [9.85, 0.458, 8.742], [10.072, 9.819, 11.402], [4.487, 4.024, 16.604], [0.416, 3.288, 12.071], [1.772, 7.053, 10.974], [3.967, 4.629, 5.435], [7.546, 1.38, 8.005], [0.984, 8.976, 9.307], [0.007, 9.916, 12.99], [3.644, 0.997, 6.917], [3.87, 9.921, 6.487], [9.304, 4.615, 6.478], [2.909, 2.152, 12.135], [1.226, 3.705, 5.726], [9.062, 5.77, 9.686], [9.347, 3.548, 11.67], [8.76, 9.914, 6.659], [3.258, 1.998, 5.67], [0.249, 10.266, 9.941], [0.861, 8.656, 13.632], [6.197, 2.099, 10.048], [8.532, 4.591, 12.68], [3.343, 9.928, 12.196], [2.073, 2.758, 8.594], [2.593, 3.301, 18.545], [2.423, 9.553, 22.528], [5.961, 4.886, 17.891], [7.289, 5.807, 19.283], [0.671, 8.438, 22.813], [0.879, 2.424, 16.559], [4.542, 1.066, 17.523], [0.736, 2.7, 20.688], [1.991, 7.708, 18.537], [6.095, 2.982, 18.511], [4.18, 3.175, 20.716], [9.527, 3.746, 18.798], [2.564, 1.998, 20.158], [2.313, 5.312, 18.561], [4.409, 8.458, 20.447], [9.421, 0.526, 23.916], [7.67, 4.623, 24.342], [4.169, 4.622, 24.35], [2.215, 10.678, 19.081], [7.673, 1.817, 24.291], [0.673, 9.877, 24.34], [4.588, 5.774, 19.166], [5.472, 4.7, 14.052], [8.263, 1.345, 18.54], [9.42, 9.553, 22.527], [7.67, 9.875, 24.342], [4.17, 7.066, 24.293], [2.422, 5.773, 23.918], [9.418, 1.776, 22.332], [2.423, 0.522, 23.919], [0.668, 7.067, 24.285], [0.872, 5.59, 19.969], [0.667, 1.818, 24.289], [9.384, 2.168, 20.074], [9.928, 3.853, 16.879], [9.488, 7.91, 18.616], [5.921, 0.524, 23.918], [2.423, 4.303, 22.527], [7.669, 3.187, 22.816], [7.642, 2.864, 20.766], [5.917, 4.304, 22.529], [2.423, 1.776, 22.336], [4.171, 9.874, 24.346], [0.039, 6.898, 14.969], [5.916, 7.027, 22.336], [9.801, 6.834, 13.143], [5.918, 9.555, 22.526], [7.245, 10.206, 16.804], [9.42, 7.025, 22.332], [7.67, 8.438, 22.816], [5.919, 5.772, 23.92], [0.761, 9.322, 19.073], [9.793, 10.557, 19.973], [7.098, 1.936, 16.947], [9.432, 5.211, 15.346], [4.432, 9.863, 18.977], [0.674, 4.625, 24.342], [2.422, 7.026, 22.335], [4.174, 1.817, 24.295], [6.282, 6.262, 16.286], [7.672, 7.064, 24.286], [-0.098, 0.712, 15.893], [5.872, 7.096, 20.111], [9.422, 4.301, 22.527], [4.171, 8.436, 22.817], [0.672, 3.187, 22.815], [9.422, 5.773, 23.915], [7.725, 8.136, 20.626], [5.799, 2.027, 20.27], [9.556, 10.454, 14.157], [4.17, 3.186, 22.819], [5.919, 1.778, 22.335], [8.962, 2.068, 16.098], [8.61, 7.855, 15.711], [7.368, 4.951, 14.841], [2.855, 3.335, 14.777], [6.664, 8.321, 15.943], [3.704, 5.341, 14.711], [1.953, 0.305, 15.622], [6.309, 10.634, 19.586], [6.368, 1.781, 15.103], [3.82, 8.98, 17.115], [4.6, 8.04, 14.74], [2.855, 9.398, 14.376], [7.524, 3.976, 16.705], [4.167, 0.748, 20.408], [1.616, 8.124, 15.951], [6.197, 8.336, 18.371], [3.312, 6.31, 16.87], [8.082, 9.686, 18.877], [0.858, 5.262, 17.233], [3.239, 2.205, 16.401], [4.26, 0.571, 14.493], [9.562, 6.485, 20.127], [1.766, 5.94, 14.514], [0.41, 8.171, 20.693], [5.609, 8.075, 12.736], [-0.272, 10.045, 17.43]]}, "run_times": ["melt and quench of 2 cells with the learned potential PET-MAD, 64 runs (170 atoms): 4,447 to 6,312 s each on 4 vCPUs (AMD EPYC).", "r²SCAN relaxation, 128 runs (170 atoms): 335 to 3,341 s each on 16 vCPUs (AMD EPYC, Intel Xeon).", "HSE06 single point, 4 runs (170 atoms): 583 to 734 s each on 16 vCPUs (AMD EPYC)."]}